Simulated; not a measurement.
{"property": "adsorption energy", "adsorbate": "Mo(NtBu)2(NMe2)2", "adsorbate_name": "bis(tert-butylimido)bis(dimethylamido)molybdenum", "adsorbate_formula": "C12H30MoN4", "surface": "TiN(111), with a full layer of O in the places of the next N", "series": ["Adsorption of compounds of Mo on TiN(111), with a full layer of O in the places of the next N, changing the ligands", "Adsorption of Mo(NtBu)2(NMe2)2 on TiN(111), changing how the surface is ended"], "definition": "The energy of the slab with one adsorbate, less those of the relaxed clean slab and the free adsorbate, so that a negative one means binding. It has no zero-point, thermal or spin–orbit term.", "method": "Plane-wave PAW DFT, with a dipole correction and Gaussian smearing of 0.2 eV, extrapolated to none. r²SCAN+rVV10 relaxed the slabs at a cutoff of 570 eV with a shifted 2×2 mesh, and their energies are single points with a shifted 3×3 mesh. rev-vdW-DF2 and vdW-DF2 each relaxed the lowest structure and its references again, with no search of its own (so a looser form may be lower in it) and with the slab scaled to its own lattice, at 510 eV (570 for vdW-DF2). The free adsorbate is in a box, at Γ with 0.01 eV of smearing, relaxed from a conformer that the learned potential OrbMol chose. The DFT code's cutoffs are the middle of a smooth edge, and its single points have its search for lower electronic states. The slab's runs have no spin, and that with the adsorbate was tested for a magnetic state.", "slab": "The slab was cut from the bulk crystal, with 7 atomic layers, of which 4 are Ti. The lowest 3 are held at the bulk's places. A held layer of O covers its back. Its pattern was then repeated in a wider cell. Its cell has 76 Ti, 57 N and 38 O, and one adsorbate on one side, which is 0.68 per nm².", "search": "The learned potential PET-MAD with D3 and another learned potential proposed poses from 240 starts and 48 further moves. DFT took a few steps in 10 trials, and went on to relax 4. The search was for the whole molecule, and didn't look for its reactions, whose products may lie much lower. Starts were put in contact, so a barrier may lie between the gas and a structure here.", "known_errors": "This sort of face wasn't checked against measurements. On others r²SCAN+rVV10 mostly bound small adsorbates too strongly, with mean errors of 23% for atoms, radicals and CO on bare metals, 31% for other molecules there and 41% on bare conducting compounds. Against the RPA on its own structures, on Cu, Ru, Mo and TiN, r²SCAN+rVV10 bound molecules more strongly by 0.42 eV on average (44%, in 38 cases), and atoms and radicals by 0.45 eV (12%, in 17). rev-vdW-DF2 did so by 21% and 13%. In 70 random cases, two searches that were at least as thorough as this one differed by over 0.05 eV in five (by up to 1.2 eV, or about 50%), and in a sixth only one of them found a minimum with the molecule whole. So a lower structure is missed in a few per cent or more. In 25 cases, 1.3 to 2 times the area moved the energy by 0.02 eV on average (1%), and 0.19 at most. On ten metallic faces two more held layers moved CO's and O's energies by 0.06 eV on average (2%), and by 0.13 at most.", "notes": ["The full, ordered layer is an idealised ending."], "adsorption_energy_eV": {"r²SCAN+rVV10": -1.98, "rev-vdW-DF2": -1.72, "vdW-DF2": -2.3}, "agreement": "The 3 functionals agree on the sign. They span 0.58 eV, or 29% of r²SCAN+rVV10's value.", "in_r²SCAN+rVV10": {"geometry": {"about": "A bond here is a distance within 0.4 Å of the sum of two covalent radii, or 0.3 Å with H.", "binding": "1 of its N is bonded to 1 Ti of the surface. Within the slab 3 Ti–N bonds opened.", "bonds_to_the_surface": {"adsorbate N (which had bonds to 2 C and 1 Mo) to surface Ti (which had 3 N and 3 O among its neighbours)": {"ang": [2.05], "bond_index_ICOBI": [0.61]}}, "height_of_its_lowest_N_over_the_outermost_O_ang": 2.59, "its_most_changed_bonds_free_and_adsorbed_ang": {"Mo–N": [[1.969, 2.141], [1.969, 1.93], [1.756, 1.736], [1.756, 1.756]], "C–N": [[1.447, 1.487], [1.447, 1.487], [1.447, 1.456], [1.447, 1.455]]}, "angles_free_and_adsorbed_deg": {"at its bonded N": [[112.0, 124.0, 124.0], [108.8, 110.2, 110.3]]}, "largest_move_in_the_slab_but_for_H_ang": {"Ti": 1.51}, "shortest_distance_to_its_periodic_images_ang": 5.54}, "parts_of_the_energy_eV": {"straining_the_slab": 1.47, "straining_the_adsorbate": 0.51, "between_its_periodic_images_without_the_slab": -0.02, "joining_the_two_in_those_shapes": -3.94}, "rVV10's_term_within_the_whole_eV": -0.8, "bader_charges_e": {"net_on_the_adsorbate's_atoms": 0.28, "at_its_closest_bonds_before_and_after": {"adsorbate N (which had bonds to 2 C and 1 Mo)": [-1.19, -1.23], "surface Ti (which had 3 N and 3 O among its neighbours)": [2.09, 2.18]}}, "dipole_of_the_free_adsorbate_debye": 0.07, "work_function_clean_and_covered_eV": [5.63, 3.52], "d_band_centre_of_the_clean_site_from_the_fermi_level_eV": {"Ti": 0.69}, "other_relaxed_structures": [{"binding": "1 of its N is bonded to 1 Ti of the surface. Within the slab 3 Ti–N bonds opened.", "closest_bonds": ["adsorbate N (which had bonds to 2 C and 1 Mo) to surface Ti (which had 3 N and 3 O among its neighbours), 2.05 Å"], "energy_from_the_same_zero_eV": -1.93}, {"binding": "No atom of it is within bonding distance of the surface, and it has no ordinary hydrogen bond.", "energy_from_the_same_zero_eV": -1.06}], "structure": {"about": "In Å, from the slab's nearest atom, with z along the outward normal.", "cell_ang": [[13.02, 0.0, 0.0], [-6.51, 11.276, 0.0], [0.0, 0.0, 33.0]], "adsorbate": ["Mo -1.53 -0.36 3.15", "C -2.59 3.40 2.54", "C -3.31 2.23 3.22", "C -4.70 2.03 2.60", "C -3.42 2.46 4.73", "N -2.55 1.03 2.96", "H -2.42 3.18 1.49", "H -1.63 3.58 3.03", "H -3.19 4.30 2.61", "H -5.23 1.21 3.10", "H -5.29 2.94 2.72", "H -4.62 1.80 1.54", "H -2.43 2.55 5.17", "H -3.95 1.63 5.20", "H -3.97 3.38 4.92", "C -2.10 -0.70 6.91", "C -0.74 -0.61 6.21", "C -0.01 0.68 6.62", "C 0.12 -1.83 6.58", "N -0.95 -0.61 4.79", "H -2.71 0.17 6.66", "H -2.62 -1.60 6.60", "H -1.96 -0.73 8.00", "H 0.95 0.75 6.11", "H -0.61 1.55 6.34", "H 0.16 0.70 7.69", "H -0.38 -2.75 6.28", "H 0.30 -1.85 7.65", "H 1.08 -1.78 6.06", "C -2.08 -3.21 2.88", "N -2.59 -1.88 2.59", "C -3.99 -1.89 2.20", "H -2.08 -3.81 1.97", "H -1.06 -3.17 3.27", "H -2.72 -3.71 3.63", "H -4.13 -2.60 1.38", "H -4.30 -0.91 1.87", "H -4.61 -2.22 3.04", "C 0.86 1.28 2.40", "N 0.26 -0.03 2.03", "C 1.22 -1.13 2.32", "H 0.20 2.09 2.09", "H 1.83 1.40 1.91", "H 1.01 1.34 3.48", "H 1.43 -1.16 3.39", "H 2.15 -0.97 1.77", "H 0.80 -2.08 2.00"], "nearest_atoms_of_the_slab": ["Ti 0.00 0.00 0.00", "O -3.08 -3.37 -0.58", "O -3.77 2.58 -0.60", "O 1.74 0.20 -0.46", "O -1.36 4.36 -0.58", "O -5.81 -2.17 -0.58", "O -3.42 -0.39 -0.56", "O -6.17 0.79 -0.58", "O -0.69 -1.62 -0.43", "O -1.05 1.42 -0.42", "O 2.06 -2.76 -0.56", "O 1.38 3.16 -0.56", "Ti -4.78 -3.57 -1.54", "O -0.33 -4.55 -0.58", "Ti -3.05 4.13 -1.49", "Ti -5.47 2.38 -1.53", "O 4.46 -0.99 -0.58", "Ti 2.72 -1.19 -1.61", "O 4.12 1.98 -0.58", "O -6.50 3.76 -0.58", "Ti -5.09 -0.58 -1.49", "O -5.47 -5.14 -0.58", "O -4.10 5.54 -0.58", "Ti -2.37 -1.75 -1.59", "Ti -2.04 -4.72 -1.49", "Ti 2.37 1.77 -1.61", "O -2.73 -6.32 -0.58", "Ti -2.71 1.16 -1.59", "N 0.71 1.63 -2.79", "N -1.75 -0.20 -2.79", "N 1.07 -1.43 -2.79"]}}, "as_the_other_functionals_relaxed_it": {"rev-vdW-DF2": {"lattice_longer_by_percent": 0.1, "bond_from_its_N_to_Ti_ang": 2.07}, "vdW-DF2": {"lattice_longer_by_percent": 2.5, "bond_from_its_N_to_Ti_ang": 2.11}}, "orbital_levels_from_the_vacuum_eV": {"about": "An empty level within 1.2 eV of the vacuum is left out.", "r²SCAN+rVV10": {"free_adsorbate": {"highest_filled": -4.57}}}, "runs_below": "They are those on the slab with its adsorbate, and any that ran out of memory. The references' had like inputs, and are left out with their warnings. The first steps were stopped after six on purpose, which the DFT code can call a failure.", "run_times": ["relaxations with a learned potential, and not DFT (218 atoms): 76 s on one shared H100.", "search for poses with the learned potential PET-MAD-S 1.6.0 and D3 (218 atoms): 2,845 s on 16 vCPUs (Intel Xeon).", "run in the DFT code that needed more memory, 10 runs: 26 to 659 s each on 8 vCPUs (AMD EPYC, Intel Xeon).", "r²SCAN+rVV10 first steps from several poses in the DFT code, 3 runs (218 atoms): 934 to 5,876 s each on 16 vCPUs (Intel Xeon).", "r²SCAN+rVV10 relaxation, 4 runs (218 atoms): 450 to 2,135 s each on 16 vCPUs (AMD EPYC, Intel Xeon).", "r²SCAN+rVV10 single point (218 atoms): 2,200 s on 60 vCPUs (Intel Xeon).", "r²SCAN+rVV10 single point, 3 runs (218 atoms): 414 to 696 s each on 32 vCPUs (AMD EPYC, Intel Xeon).", "rev-vdW-DF2 relaxation (218 atoms): 446 s on 16 vCPUs (AMD EPYC).", "rev-vdW-DF2 single point (218 atoms): 236 s on 32 vCPUs (Intel Xeon).", "vdW-DF2 relaxation (218 atoms): 782 s on 16 vCPUs (AMD EPYC).", "vdW-DF2 single point (218 atoms): 325 s on 32 vCPUs (Intel Xeon).", "run in the DFT code that needed more memory: 967 s on 16 vCPUs (AMD EPYC)."]}